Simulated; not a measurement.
{"formula": "Sc5CoAg2", "space_group": "Pbam", "property": "Bader charges", "method": {"name": "r²SCAN, with Bader's analysis of the density", "program": "our DFT code", "known_error": "In our tests on over 100 crystals, our DFT code's and VASP's mean charges of an element differed by 0.01 e in the median, and by about 0.3 e at most, in perchlorates, where our DFT code's match a calculation with all the electrons."}, "notes": ["Sites are numbered by element in the order of the structure's list, and are given only where an element's atoms differ by 0.05 e or more.", "A Bader charge is not an oxidation state: in a salt it's usually smaller, and in an alloy it also counts how the atoms share the space.", "Our own script averages the atoms' charges, and gives any maximum of the density on a bond between two like atoms of a non-metal or metalloid to those atoms.", "Electrons between the atoms, as in an electride, count as an atom's unless the density has a maximum there.", "The remaining notes are on the crystal's structure and ground state.", "r²SCAN puts the magnetic metals Cr, Fe and Co too low in energy beside many of their compounds, so one that has been made can seem unstable, most of all where that element is among its competing phases.", "A non-collinear magnetic order, of which none was calculated, may be lower.", "r²SCAN can give a metal moments that are too large, or that the real one lacks, and can choose the wrong order."], "structure": {"cell": {"a": 6.131, "b": 11.121, "c": 4.697}, "sites": [["Sc", "2a", 0, 0, 0], ["Sc", "4g", 0.1346, 0.2883, 0], ["Sc", "4h", 0.1652, 0.5987, 0.5], ["Co", "2c", 0, 0.5, 0], ["Ag", "4h", 0.1159, 0.8583, 0.5]], "relaxed_in": "r²SCAN", "starting_structure": "a calculated one from the Alexandria database"}, "values": {"mean_charges_e": {"Sc": 1.35, "Co": -2.57, "Ag": -2.08}, "charges_of_unlike_sites_e": {"Sc1": 1.42, "Sc2": 1.28, "Sc3": 1.38}, "mean_basin_volumes_Å3": {"Sc": 13.2, "Co": 30.7, "Ag": 31.7}}, "ground_state": {"method": "r²SCAN", "program": "our DFT code", "energy_above_hull_meV_per_atom": 47, "magnetic_order": "ferrimagnetic", "kind_of_order_is_decided_in_this_method": false}, "run_times": {"this_property": ["Our DFT code, r²SCAN single point with Bader charges, 2 runs (16 atoms, 320 k-points, spin-polarised): 1.8 to 2.3 min each on 16 vCPUs (Intel Xeon)."]}}